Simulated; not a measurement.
{"formula": "C7H6ClNO2", "space_group": "P-1", "property": "relaxed structure and formation energy", "method": {"name": "r²SCAN+rVV10", "program": "dft", "known_error": "On molecular and organic crystals with hydrogen in our tests, none with a Hubbard U, it put 14 formation energies 0.1 eV per atom below their measured enthalpies, and made volumes 5% too small, on average. Its competing phases and elements may have used any of our builds. Put on one zero, their energies agreed within 0.13 meV per atom in nine of ten, but about one magnetic run in fifty ended in another state."}, "notes": ["The hull is built from a list of measured and predicted phases of these elements, in the same method. Most of those were relaxed by a learned potential and then loosely by DFT, which in a few left the potential's cell as it was.", "The formation energy leaves out zero-point energy, which matters with so much hydrogen.", "The cohesive energy is relative to free atoms, and not to free molecules.", "An organic compound can lie far above the hull and still keep, since its bonds change only over high barriers.", "The groups are judged by their atoms' distances, and leave out bonds to metals.", "A label such as C1 counts that element's sites, in the structure's order.", "The formation energy is relative to graphite, H₂ molecules, O₂ molecules, N₂ molecules and Cl₂ molecules.", "Our list of phases has no other structure of this formula, so none was compared.", "In a crystal of molecules, the gap in r²SCAN+rVV10 was typically 35 to 45% narrower than by G₀W₀ in our tests."], "structure": {"cell": {"a": 3.692, "b": 5.624, "c": 16.972, "alpha": 94.34, "beta": 96.28, "gamma": 101.7}, "sites": [["C", "2i", 0.0129, 0.5042, 0.2639], ["C", "2i", 0.1672, 0.4585, 0.1391], ["C", "2i", 0.1823, 0.8906, 0.3509], ["C", "2i", 0.1905, 0.7497, 0.2742], ["C", "2i", 0.348, 0.7017, 0.1415], ["C", "2i", 0.361, 0.8497, 0.2112], ["C", "2i", 0.3818, 0.267, 0.4294], ["H", "2i", 0.1275, 0.5785, 0.689], ["H", "2i", 0.0979, 0.2689, 0.4405], ["H", "2i", 0.4762, 0.7709, 0.0911], ["H", "2i", 0.5049, 1.0391, 0.2159], ["H", "2i", 0.5331, 0.4486, 0.421], ["H", "2i", 0.478, 0.8064, 0.5211], ["O", "2i", 0.012, 0.8083, 0.4037], ["O", "2i", 0.3802, 0.1194, 0.3558], ["N", "2i", -0.0016, 0.6407, 0.8026], ["Cl", "2i", 0.1569, 0.2625, 0.0543]], "relaxed_in": "r²SCAN+rVV10", "before_relaxation": {"source": "a measured one from the Crystallography Open Database", "space_group": "P-1", "cell": {"a": 3.872, "b": 5.807, "c": 17.372, "alpha": 95.56, "beta": 94.92, "gamma": 104.66}, "sites": [["C", "2i", 0.0065, 0.4965, 0.2607], ["C", "2i", 0.165, 0.4552, 0.1393], ["C", "2i", 0.1734, 0.8727, 0.349], ["C", "2i", 0.1818, 0.737, 0.2727], ["C", "2i", 0.3439, 0.695, 0.1443], ["C", "2i", 0.3502, 0.837, 0.2123], ["C", "2i", 0.3711, 0.245, 0.4279], ["H", "2i", 0.1125, 0.5704, 0.6993], ["H", "2i", 0.1297, 0.229, 0.4401], ["H", "2i", 0.4565, 0.7579, 0.1029], ["H", "2i", 0.4669, 0.9997, 0.2177], ["H", "2i", 0.4829, 0.4101, 0.4235], ["H", "2i", 0.495, 0.808, 0.5315], ["O", "2i", 0.0125, 0.7884, 0.4], ["O", "2i", 0.3649, 0.1006, 0.355], ["N", "2i", 0.0039, 0.6467, 0.8048], ["Cl", "2i", 0.152, 0.2652, 0.0555]]}}, "values": {"formation_energy_eV_per_atom": -0.263, "energy_above_hull_meV_per_atom": 297, "cohesive_energy_eV_per_atom": 4.96, "band_gap_eV": 3.79, "gap_is_direct": true, "least_direct_gap_eV": 3.79, "density_g_per_cm3": 1.67, "volume_Å3_per_atom": 10.04, "magnetic_order": "none", "covalent_groups_of_non_metals_per_formula_unit": {"C7H6ClNO2": 1}, "dimensions_of_bonding": 0, "is_polar": false, "nearest_neighbours_Å": {"C–H": 1.08, "C–O": 1.22, "C–N": 1.32, "C–C": 1.38, "C–Cl": 1.74}, "neighbours": {"C1": "1 H at 1.08 Å, 1 N at 1.33 Å and 1 C at 1.39 Å (N–C–C 123°)", "C2": "1 N at 1.32 Å, 1 C at 1.39 Å (N–C–C 125°) and 1 Cl at 1.74 Å", "C3": "2 O at 1.22 and 1.34 Å (124° apart) and 1 C at 1.48 Å", "C4": "3 C (1 at 1.39, 1 at 1.40 and 1 at 1.48 Å)", "C5 and C6": "1 H at 1.08 Å and 2 C at 1.38 to 1.40 Å (C–C–C 117 to 119°)", "C7": "3 H at 1.09 Å and 1 O at 1.44 Å", "H1, H2, H3, H4, H5 and H6": "1 C at 1.08 to 1.09 Å", "O1": "1 C at 1.22 Å", "O2": "2 C at 1.34 and 1.44 Å (115° apart)", "N": "2 C at 1.32 and 1.33 Å (117° apart)", "Cl": "1 C at 1.74 Å"}, "lowest_mixture_of_other_formulas": [{"formula": "C", "share_of_atoms": 0.382}, {"formula": "NH4Cl", "space_group": "P-43m", "share_of_atoms": 0.353, "formation_energy_eV_per_atom": -0.706, "structure_is_from": "the Materials Project"}, {"formula": "H2O", "space_group": "R-3", "share_of_atoms": 0.176, "formation_energy_eV_per_atom": -1.067, "structure_is_from": "the Materials Project"}, {"formula": "CO2", "space_group": "Pa-3", "share_of_atoms": 0.088, "formation_energy_eV_per_atom": -1.384, "structure_is_from": "the Materials Project"}], "energy_above_that_mixture_meV_per_atom": 297}, "measured": ["Measured at 293 K: a = 3.872 Å, b = 5.807 Å, c = 17.372 Å, α = 95.56°, β = 94.92° and γ = 104.66° (Xu et al., Acta Crystallographica E, 2012; COD 2233154). The relaxed volume is 8.7% smaller. In the measured cell, the relaxed fractional coordinates put every atom but H within 0.13 Å of its measured place, and every H within 0.29 Å. A measured place of H is often rough, above all where it was found with X-rays, which hardly see H and put it too near the atom that it is bonded to.", "Measured: volume 10.99 Å³/atom (293 K, diffraction)."], "notes_on_the_results": {"notes": ["DFT reaches this structure both by itself and after a learned potential has taken the relaxation's first steps. No distortion of lower symmetry was looked for, except any that an order of spins or orbitals brings, so the crystal may be unstable against one.", "Its volume ends 9% smaller than in the measured structure from which it began. The calculation leaves out thermal and zero-point expansion.", "The strongest bonds, judged by their lengths, form separate C₇H₆O₂NCl groups, and the shortest contact between those is H–H at 2.26 Å. Between atoms other than H it is C–O at 3.19 Å.", "No moments survive from a start with parallel spins.", "The band gap is direct, at the zone-boundary point k = (0, 0.5, 0). The conduction bands are as low at a point near k = (0.03, −0.39, 0.5), to within 0.01 eV. Here k is in the reciprocal axes of the conventional cell."]}, "run_times": {"relaxation_and_ground_state": ["The learned potential PET-MAD, first guess at the structure, which DFT may not use (34 atoms): 22 s on 4 vCPUs (AMD EPYC).", "r²SCAN+rVV10 single point, 2 runs (34 atoms, 24 k-points, spin-polarised): 7 to 8 s each on 16 vCPUs (AMD EPYC).", "r²SCAN+rVV10 relaxation, 5 runs (34 atoms): from 10 s (30 k-points, 2 steps) to 29 s (24 k-points, 17 steps) on 16 vCPUs (AMD EPYC), summing to 83 s.", "r²SCAN+rVV10 single point with band energies, 2 runs (34 atoms, 30 k-points): 8 s (bands at 25 k-points) and 14 s (bands at 103 k-points) on 16 vCPUs (AMD EPYC).", "Together these used 33 vCPU-minutes."]}}